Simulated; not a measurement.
{"formula": "NdCr2B6", "space_group": "Immm", "property": "magnetic ground state among collinear orders", "method": {"name": "r²SCAN", "program": "our DFT code", "known_error": "On metals of V to Ni other than oxides and halides in our tests, it told rightly whether a magnet has a net moment or is an antiferromagnet in 82 of 96, made strong magnets' net moments 14% too large on average, and gave moments to 13 of 22 that have no magnetic order. Its competing phases and elements may have used one too. Put on one zero, their energies agreed within 0.13 meV per atom in nine of ten, but about one magnetic run in fifty ended in another state."}, "notes": ["The moments are spins alone, and a site's is that within a sphere whose radius is about 0.4 of its atom's shortest bond.", "Nd is calculated as trivalent, with its 4f electrons held in the core, so their moment and levels are left out. Its PAW file is pslibrary's, regenerated with an added f projector that was set by agreement with VASP.", "r²SCAN puts the magnetic metals Cr, Fe and Co too low in energy beside many of their compounds, so one that has been made can seem unstable, most of all where that element is among its competing phases.", "r²SCAN can give a metal moments that are too large, or that the real one lacks, and can choose the wrong order."], "caution": "Some of these results are doubtful; see the notes after them.", "structure": {"cell": {"a": 3.117, "b": 6.612, "c": 8.316}, "sites": [["Nd", "2a", 0, 0, 0], ["Cr", "4j", 0.5, 0, 0.3453], ["B", "4h", 0, 0.1383, 0.5], ["B", "8l", 0, 0.2344, 0.3024]], "relaxed_in": "r²SCAN", "starting_structure": "a calculated one from the Materials Project"}, "values": {"magnetic_order_without_4f_moments": "antiferromagnetic", "kind_of_order_is_decided_in_this_method": true, "net_moment_without_4f_moments_μB_per_formula_unit": 0.0, "site_moments_without_4f_moments_μB": {"Cr": [1.13, -1.13]}, "list_of_orders": [{"order": "the ground state's order (spins opposed in all of the Cr–Cr pairs at 2.58 Å, all at 3.09 Å, half at 3.96 Å and all at 5.75 Å)", "energy_meV_per_magnetic_atom": -31}, {"order": "spins opposed in none of the Cr–Cr pairs at 2.58 Å, none at 3.09 Å, all at 3.96 Å and none at 5.75 Å (0.7 μB on Cr)", "energy_meV_per_magnetic_atom": -10.6}, {"order": "spins opposed in none of the Cr–Cr pairs at 2.58 Å, all at 3.09 Å, half at 3.96 Å and all at 5.75 Å (0.9 μB on Cr)", "energy_meV_per_magnetic_atom": -8.4}, {"order": "spins opposed in all of the Cr–Cr pairs at 2.58 Å, all at 3.09 Å, half at 3.96 Å and none at 5.75 Å (0.9 μB on Cr)", "energy_meV_per_magnetic_atom": -5.7}, {"order": "parallel spins (0.4 μB on Cr)", "energy_meV_per_magnetic_atom": 0}]}, "ground_state": {"method": "r²SCAN", "program": "our DFT code", "energy_above_hull_meV_per_atom": 21}, "notes_on_the_results": {"notes": ["By their coarse meshes of k-points, the list's energies can be several meV off.", "Spins are opposed in all of the Cr–Cr pairs at 2.57 Å and in all at 3.12 Å.", "This is the lowest state found from 17 collinear starts. The list's distances and energies, per Cr, are from rougher runs with fewer k-points, on the structure relaxed from parallel spins. With the two compared states relaxed and with the full k-points, this state lies 36 meV per Cr below parallel spins. The list leaves out further states, from +2.5 up."]}}